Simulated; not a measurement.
{"formula": "MnIr2Pt", "space_group": "P4/mmm", "property": "electric field gradients and quadrupole couplings", "method": {"name": "r²SCAN", "program": "dft", "known_error": "These runs use the DFT code's usual PAW data, as the ground state did."}, "notes": ["The gradients are for atoms at rest. Vzz is the tensor's principal value of largest size. A coupling is the size of eQVzz/h, for the isotope's tabulated quadrupole moment Q (Stone, IAEA, INDC(NDS)-0833, 2021).", "Spin–orbit coupling is left out, which can move the gradients at and beside Ir and Pt. In our tests it moved some heavy elements' by next to nothing, and Bi's in Bi₂Se₃ by over half.", "We haven't compared a gradient at Pt with measurement, so the known error doesn't cover it.", "The remaining notes are on the crystal's structure and ground state.", "r²SCAN can give a metal moments that are too large, or that the real one lacks, and can choose the wrong order."], "caution": "Some of these results are doubtful; see the notes after them.", "values": {"sites": {"Mn": {"Vzz_1e21_V_per_m2": 1.25, "asymmetry": 0.96, "isotope": "55Mn", "quadrupole_coupling_size_MHz": 10.0, "highest_NQR_line_MHz": 2.66}, "Ir": {"Vzz_1e21_V_per_m2": -5.16, "asymmetry": 0.24, "Vzz_axis": "at right angles to c", "isotope": "191Ir", "quadrupole_coupling_size_MHz": 102, "highest_NQR_line_MHz": 51.4}, "Pt": {"Vzz_1e21_V_per_m2": -6.18, "asymmetry": 0.3}}}, "structure": {"cell": {"a": 3.857, "c": 3.833}, "sites": [["Mn", "1a", 0, 0, 0], ["Ir", "2e", 0, 0.5, 0.5], ["Pt", "1c", 0.5, 0.5, 0]], "relaxed_in": "r²SCAN", "starting_structure": "a calculated one from the Alexandria database"}, "ground_state": {"method": "r²SCAN", "program": "dft", "energy_above_hull_meV_per_atom": 97, "magnetic_order": "antiferromagnetic"}, "notes_on_the_results": {"notes": ["By Löwdin's projections in the DFT code, Ir's d orbitals hold 8.00 electrons, and dxy + dx²−y² − (dxz + dyz)/2 − dz² is +0.11, with z along the axis of Vzz. These counts move charge from anions to cations, so they compare only between sites with like neighbours, and to about 0.03 electron. A positive imbalance makes Vzz more positive, but uneven p orbitals, which aren't counted, often outweigh it.", "The gradient at Pt is what is left of large parts that cancel.", "The gradient at Ir is less sure than the known error says.", "At Mn and Pt, a coarser mesh of k-points may change the gradient by up to a quarter, or by 0.04 × 10²¹ V/m² where it is small.", "The gradients are those of the magnetic state, whose order, uneven filling of the orbitals or slight distortion can give a site a gradient or an asymmetry that the structure's symmetry forbids. Where it makes a site's atoms differ, the largest is given. Vzz runs from −5.16 to +3.61 at Ir. An NQR line leaves out the hyperfine field of that order, which would split it.", "Where the asymmetry is near 1, Vzz's sign and axis say little."]}, "run_times": {"this_property": ["r²SCAN single point with electric field gradients (8 atoms, 3,564 k-points, spin-polarised): 62 s on 16 vCPUs (Intel Xeon).", "r²SCAN single point with electric field gradients on a coarser k-mesh as a check (8 atoms, 1,584 k-points, spin-polarised): 46 s on 16 vCPUs (Intel Xeon).", "r²SCAN single point (8 atoms, 800 k-points, spin-polarised): 18 s on 16 vCPUs (AMD EPYC).", "Together these used 34 vCPU-minutes."]}}